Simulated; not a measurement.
{"formula": "Cu6GeWS8", "space_group": "P6_3mc", "property": "surface energy and band edges", "of": {"face": "(1 0 -1 1)", "terminations": ["2 S, with Cu at 0.90 Å beneath it as cut", "4 S, with Cu2S2 at 0.50 Å beneath it as cut"]}, "method": {"name": "r²SCAN on a slab, with HSE06 for the band edges that are marked so", "program": "dft", "known_error": "In our tests on ten faces, ionisation energies were on average 0.4 eV off in HSE06 and 0.8 in r²SCAN, and up to 1.1 and 1.7 too low (MgO), and seven faces' affinities 0.3 and 0.4 eV off on average, and up to 0.9 and 1.2; the surface energy is untested."}, "notes": ["The band edges are the crystal's own, and leave out the face's states in the gap, which either side may hold.", "The slab's two sides differ, so its energy and stress are their means, and any pair of numbers is in the order of the terminations.", "The slab is bare and stoichiometric. A learned potential (PET-OMat) chose its cut and starting positions, from which r²SCAN relaxed it, with its middle held. A reconstruction may have been missed.", "The values leave out spin–orbit coupling.", "The remaining notes are on the crystal's structure and ground state.", "r²SCAN puts Cu's and Ag's filled d levels too high, so such a compound's gap is typically 0.6 to 1.1 eV too narrow, and can close."], "caution": "Some of these results are doubtful; see the notes after them.", "values": {"mean_surface_energy_J_per_m2": 0.52, "ionisation_energy_eV": [5.96, 5.44], "electron_affinity_eV": [4.77, 4.25], "ionisation_energy_hse06_eV": [6.61, 6.04], "electron_affinity_hse06_eV": [4.53, 3.96], "filled_surface_states_above_valence_top_eV": 0.54, "empty_surface_states_below_conduction_bottom_eV": 0.2, "mean_tensile_surface_stress_averaged_over_directions_N_per_m": -0.6, "outer_atoms_move_out_from_slab_middle_A": [{"S": 0.05}, {"S": {"least": -0.04, "greatest": 0.32}}]}, "structure": {"cell": {"a": 7.516, "c": 12.354}, "sites": [["Cu", "6c", 0.1615, 0.8385, 0], ["Cu", "6c", 0.4968, 0.5032, 0.2487], ["Ge", "2a", 0, 0, 0.2471], ["W", "2b", "1/3", "2/3", 0.8762], ["S", "2a", 0, 0, 0.429], ["S", "2b", "1/3", "2/3", 0.6938], ["S", "6c", 0.164, 0.836, 0.1851], ["S", "6c", 0.4969, 0.5031, 0.9363]], "relaxed_in": "r²SCAN", "starting_structure": "a measured one from the Crystallography Open Database", "slab": {"atoms": 96, "thickness_A": 17.3, "surface_cell": {"a": 7.52, "b": 14.46, "gamma": 74.9}}}, "ground_state": {"method": "r²SCAN", "program": "dft", "energy_above_hull_meV_per_atom": 0, "magnetic_order": "none"}, "notes_on_the_results": {"notes": ["The cut breaks 8.6 Cu–S (2.28 to 2.32 Å) bonds per nm², besides 1.0 Cu–W (2.71 Å) contacts, for the two new faces together.", "Another cut of this face, which the learned potential puts about as low or lower, wasn't calculated to the end or failed a check."]}, "run_times": {"this_property": ["The learned potential PET-OMat, first guess at the structure, which DFT may not use (32 atoms): 10 s on 4 vCPUs (Intel Xeon).", "The learned potential PET-OMat, screening and relaxations of candidate slabs, 7 runs: from 11 s (at most 128 atoms) to 12 min (at most 128 atoms, 10 faces) on 16 vCPUs, summing to 26 min.", "r²SCAN relaxation in a fixed cell, 5 runs (cell with vacuum): from 33 s (64 atoms, 6 k-points, 5 steps) to 3.5 min (96 atoms, 9 k-points, 6 steps) on 16 vCPUs, summing to 8.8 min.", "r²SCAN single point (160 atoms, 4 k-points, cell with vacuum): 8 s on one H100 GPU.", "r²SCAN single point, 9 runs: from 15 s (32 atoms, 18 k-points) to 3.5 min (32 atoms, 384 k-points) on 4 vCPUs, summing to 13 min.", "r²SCAN single point, 11 runs: from 19 s (64 atoms, 6 k-points, cell with vacuum) to 9.6 min (96 atoms, 32 k-points, cell with vacuum) on 16 vCPUs, summing to 29 min.", "r²SCAN single point (192 atoms, 16 k-points, cell with vacuum): 12 min on 32 vCPUs (Intel Xeon).", "r²SCAN single point with band energies, 2 runs (96 atoms, cell with vacuum): 2.2 min (6 k-points, bands at 14 k-points) and 2.5 min (8 k-points, bands at 15 k-points) on 16 vCPUs (AMD EPYC).", "r²SCAN single point with band energies, 2 runs (32 atoms, bands at 1 k-point): 23 s (18 k-points) and 34 s (48 k-points) on 4 vCPUs (Intel Xeon).", "HSE06 single point with band energies (32 atoms, 48 k-points, bands at 1 k-point): 5.6 min on 32 vCPUs (Intel Xeon).", "HSE06 single point, 2 runs (64 atoms, cell with vacuum): 49 s (2 k-points) and 5.1 min (9 k-points) on 16 vCPUs (AMD EPYC).", "Together these used 30 vCPU-hours and 8 s of an H100.", "These runs were for 5 cuts of its faces together."]}}